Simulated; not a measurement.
{"formula": "SrCaN2", "space_group": "C2/m", "property": "band gap", "method": {"name": "HSE06, without phonons or spin–orbit coupling", "program": "dft", "known_error": "We have no test on such magnets, and in our tests on 44 magnetic insulators of 3d metals HSE06 missed the measured gap by 0.7 eV on average."}, "notes": ["Whether the gap is direct is judged in the zone of the magnetic cell, which is twice as large as the crystal's primitive cell and folds its bands.", "The remaining notes are on the crystal's structure and ground state.", "r²SCAN can choose the wrong magnetic order, or give one to a crystal that really has none."], "values": {"band_gap_eV": 1.23, "gap_type": "indirect", "least_direct_gap_eV": 1.36, "sizes_of_the_largest_moments_within_atomic_spheres_μB": {"N": 0.28}}, "structure": {"cell": {"a": 13.348, "b": 3.723, "c": 6.477, "beta": 99.13}, "sites": [["Sr", "4i", 0.1387, 0, 0.3964], ["Ca", "4i", 0.3334, 0, 0.1266], ["N", "4i", 0.2593, 0, 0.7623], ["N", "4i", 0.4736, 0, 0.4119]], "relaxed_in": "r²SCAN", "starting_structure": "a calculated one, made by putting other elements into a structure from the Materials Project or the Crystallography Open Database and relaxing it with the learned potential PET-OMat"}, "ground_state": {"method": "r²SCAN", "program": "dft", "energy_above_hull_meV_per_atom": 5, "band_gap_eV": 0.72, "magnetic_order": "antiferromagnetic"}, "run_times": {"this_property": ["HSE06 single point with band energies (16 atoms, 3×3×3 k-mesh, bands at 9 k-points, spin-polarised): 52 s on 16 vCPUs (AMD EPYC)."]}}